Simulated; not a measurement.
{"formula": "Tb", "space_group": "P6_3/mmc", "property": "the elastic constants, and the bulk, shear and Young's moduli", "method": {"name": "small strains, starting from the crystal as relaxed in vdW-DF-cx", "program": "VASP 6.6.1", "run_in": "vdW-DF-cx", "as_run": ["VASP strained the relaxed crystal, in vdW-DF-cx."], "in_general": "The cell is strained slightly along each independent direction, its atoms are relaxed, and the elastic constants are read from the stresses, in the ground state's own method and magnetic order. The moduli are Hill's means for a dense polycrystal at 0 K. They say how a perfect crystal gives at first, and nothing of when it yields or breaks. Our DFT code, VASP or ABINIT gives the forces and stresses, and our own scripts fit the constants to them. Outside our DFT code they also relax the atoms, and they correct VASP's stress for its cutoff.", "caveats": ["Our PAW files hold the 4f electrons of Tb in the core, as those of a trivalent ion, so its 4f moments and levels are left out unless a method treats that shell by name."]}, "notes": ["VASP strained the relaxed crystal, in vdW-DF-cx."], "values": {"bulk_modulus_in_GPa": 42, "shear_modulus_in_GPa": 25, "Young's_modulus_in_GPa": 62}, "structure": {"cell": {"a": 3.553, "c": 5.575}, "sites": [["Tb", "2c", "1/3", "2/3", 0.25]], "relaxed_in": "vdW-DF-cx", "starting_structure": "a measured one from the Crystallography Open Database"}, "notes_on_the_results": {"notes": ["Elastic constants in GPa (atoms relaxed under strains of about 2%, x along a and y in the plane of a and b): C₁₁ = 74.6, C₁₂ = 23.1, C₁₃ = 24.9, C₃₃ = 87.2, C₄₄ = 22.0.", "A polycrystal, by Hill's mean: bulk modulus 42.4 GPa, shear modulus 24.7 GPa, Young's modulus 62.0 GPa, Poisson's ratio 0.26."]}, "run_times": {"this_calculation": ["The learned potential PET-OMat, finite-difference Hessian to precondition DFT's relaxation, 4 runs (2 atoms): 1 to 14 s each on 4 vCPUs (Intel Xeon), summing to 29 s.", "VASP, vdW-DF-cx relaxation in a fixed cell for the elastic constants, 4 runs (2 atoms, 7,935 k-points): from 49 s (1 step) to 7.2 min (3 steps) on 16 vCPUs, summing to 15 min.", "Together these used 3.9 vCPU-hours."]}}